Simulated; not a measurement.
{"formula": "Cs4AuSF", "space_group": "I4mm", "property": "relaxed structure and formation energy", "method": {"name": "r²SCAN+rVV10", "program": "our DFT code"}, "notes": ["A learned potential took the relaxation's first steps, and DFT finished it. No distortion of lower symmetry was looked for, except any that an order of spins or orbitals brings, so the crystal may be unstable against one.", "The values with spin–orbit coupling rest on a further run, with no atom moved. All the others leave it out. In our tests on six compounds, our DFT code and VASP differed by 0.01 eV per atom on average in the coupling's effect on the formation energy.", "The hull is built from a list of measured and predicted phases of these elements, in the same method. Most of those were relaxed by a learned potential and then loosely by DFT, which in a few left the potential's cell as it was.", "In our tests the cohesive energies of 22 transition metals missed by 0.4 eV per atom on average, and a compound carries its elements' errors in proportion.", "A label such as Cs1 counts that element's sites, in the structure's order.", "The formation energy is relative to bcc Cs, fcc Au, orthorhombic S₈ and F₂ molecules.", "Our list of phases has no other structure of this formula, so none was compared.", "In our tests on compounds of Rh, Ir, Pd, Pt or Au with oxygen or a halogen, the gap in r²SCAN+rVV10 was typically 30 to 50% narrower than HSE06's, which may itself be too wide."], "values": {"formation_energy_eV_per_atom": -1.423, "energy_above_hull_meV_per_atom": 50, "cohesive_energy_eV_per_atom": 2.98, "band_gap_eV": 1.81, "gap_is_direct": false, "least_direct_gap_eV": 1.9, "density_g_per_cm3": 4.84, "volume_Å3_per_atom": 38.23, "magnetic_order": "none", "formation_energy_with_spin_orbit_eV_per_atom": -1.405, "band_gap_with_spin_orbit_eV": 1.75, "least_direct_gap_with_spin_orbit_eV": 1.83, "dimensions_of_bonding": 3, "is_polar": true, "nearest_neighbours_Å": {"Cs–F": 2.78, "Cs–S": 3.38, "Cs–Au": 3.53}, "neighbours": {"Cs1": "1 Au at 3.53 Å, 1 F at 3.60 Å, 4 S at 3.89 Å and 4 Cs at 3.99 Å", "Cs2": "1 F at 2.89 Å, 1 S at 3.38 Å (F–Cs–S 180°) and 4 Au at 3.92 Å", "Cs3": "2 F at 2.78 Å (153° apart), 2 S at 3.50 Å, 2 Au at 3.81 Å and 6 Cs (4 at 3.82 and 2 at 3.99 Å)", "Au": "9 Cs (1 at 3.53, 4 at 3.81 and 4 at 3.92 Å)", "S": "9 Cs (1 at 3.38, 4 at 3.50 and 4 at 3.89 Å)", "F": "6 Cs (4 at 2.78, 1 at 2.89 and 1 at 3.60 Å) [FCs₆ octahedron, uneven bonds, angles 76 to 104°]"}, "lowest_mixture_of_other_formulas": [{"formula": "Cs2S", "space_group": "Pnma", "share_of_atoms": 0.429, "formation_energy_eV_per_atom": -1.279, "structure_is_from": "the Materials Project"}, {"formula": "CsF", "space_group": "Fm-3m", "share_of_atoms": 0.286, "formation_energy_eV_per_atom": -2.919, "structure_is_from": "the Materials Project"}, {"formula": "CsAu", "space_group": "Cmcm", "share_of_atoms": 0.286, "formation_energy_eV_per_atom": -0.321, "structure_is_from": "Alexandria"}], "energy_above_that_mixture_meV_per_atom": 50}, "structure": {"cell": {"a": 5.408, "c": 18.303}, "sites": [["Cs", "2a", 0, 0, 0], ["Cs", "2a", 0, 0, 0.3542], ["Cs", "4b", 0, 0.5, 0.1606], ["Au", "2a", 0, 0, 0.807], ["S", "2a", 0, 0, 0.5389], ["F", "2a", 0, 0, 0.1965]], "relaxed_in": "r²SCAN+rVV10", "before_relaxation": {"source": "a calculated one from the Alexandria database", "space_group": "I4mm", "cell": {"a": 5.597, "c": 18.625}, "sites": [["Cs", "2a", 0, 0, 0], ["Cs", "2a", 0, 0, 0.3559], ["Cs", "4b", 0, 0.5, 0.1594], ["Au", "2a", 0, 0, 0.8096], ["S", "2a", 0, 0, 0.5402], ["F", "2a", 0, 0, 0.192]]}}, "notes_on_the_results": {"notes": ["The CsAu in the mixture lies 4 meV per atom below a measured form, which is in space group Pm-3m (COD 1517937).", "No moments survive from a start with parallel spins.", "The band gap is indirect, from the zone-boundary point k = (0.5, 0.5, 0) to the zone-boundary point k = (0.5, 0, 0.5). The least direct gap lies at the zone-boundary point k = (0.5, 0, 0.5). Here k is in the reciprocal axes of the conventional cell."], "on_the_method": {"known_error": "On compounds with a large volume per atom in our tests, it missed measured formation enthalpies by 0.06 eV per atom and volumes by 1.7% on average. Its competing phases and elements may have used any of our builds. Put on one zero, their energies agreed within 0.13 meV per atom in nine of ten, but about one magnetic run in fifty ended in another state."}}, "run_times": {"relaxation_and_ground_state": ["The learned potential PET-MAD, first guess at the structure, which DFT may not use (7 atoms): 6 s on 4 vCPUs (AMD EPYC).", "Our DFT code, r²SCAN+rVV10 single point, 2 runs (7 atoms, 32 k-points): 10 s and 20 s (spin-polarised) on 4 vCPUs (Intel Xeon).", "Our DFT code, r²SCAN+rVV10 relaxation (7 atoms, 32 k-points, 7 steps): 29 s on 4 vCPUs (Intel Xeon).", "Our DFT code, r²SCAN+rVV10 relaxation (7 atoms, 147 k-points, 2 steps): 14 s on 16 vCPUs (Intel Xeon).", "Our DFT code, r²SCAN+rVV10 single point with band energies, 3 runs (7 atoms, 36 k-points): from 13 s (bands at 11 k-points) to 24 s (bands at 51 k-points) on 4 vCPUs (Intel Xeon), summing to 56 s.", "Our DFT code, r²SCAN+rVV10+SOC single point with band energies (7 atoms, 32 k-points, bands at 11 k-points): 14 s on 16 vCPUs (Intel Xeon).", "Together these used 16 vCPU-minutes."]}}